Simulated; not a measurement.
{"series": "RuCl2(CO)3* → RuCl(CO)3* + Cl* on Ru(0001)", "what_changes": "the layer that covers the face", "about": "These values are gathered from the members' own records, and the series may have further members that aren't given here. A pair of members is compared in the methods that have both. The methods disagree on it if two put it in opposite orders, each by more than any stated margin, and it's otherwise too close to tell if one is within that margin. Signs are counted likewise. A percentage is null where the mean size is within the margin. Agreement between methods doesn't show that they're right.", "quantities": [{"quantity": "the top above the free molecule, in eV", "methods_and_checks": ["Plane-wave PAW DFT. rev-vdW-DF2 made the structures and vibrations, from starts that learned potentials proposed, and r²SCAN+rVV10, optB88-vdW and RPBE are single points on those structures. optB88-vdW is close kin to rev-vdW-DF2, so their agreement shows little. RPBE has no dispersion, so it binds large fragments too weakly, to the slab and to each other. A star marks what is adsorbed. Energies are electronic, with no zero-point energy unless they say so. PET-MAD ran with D3 dispersion. A covered cell keeps its whole layer, and no barrier to getting through that is counted. Against 15 barriers of small molecules on Ru, Rh, Ir and NiAl, derived from measurements (three are those of functionals that match molecular beams, one of them RPBE), the mean absolute error was 0.41 eV (46% of the mean size) in rev-vdW-DF2, 0.50 (55%) in r²SCAN+rVV10, 0.35 (39%) in optB88-vdW and 0.16 (18%) in RPBE. On average rev-vdW-DF2 put the 7 from the gas 0.56 eV (77%) too low, the 5 splittings on the surface 0.29 eV (31%) too low and the 3 recombinations 0.28 eV (22%) too high. In rev-vdW-DF2, 29 differences between them of over 0.2 eV (0.87 on average) were 58% off, and 86% had the right sign. So rev-vdW-DF2 missed our pass mark (0.2 eV and 25%, with differences under 50% off and 85% right in sign). RPBE met it. Trends between faces are barely tested. No measured case had a halogen, a precursor or a large ligand, or was on Mo or a silicide. That check is of clean faces. Among spectators only two values were checked, water's binding among O on Ru and CO's barrier to burning among O on Rh (with 0.44 of a layer, against the measured 0.5), and the mean absolute error was 0.18 eV (20% of the mean size) in rev-vdW-DF2, 0.33 (37%) in r²SCAN+rVV10, 0.18 (21%) in optB88-vdW and 0.27 (30%) in RPBE. These are too few for a pass."], "members": [{"member": "none", "rev-vdW-DF2": -4.81, "r²SCAN+rVV10": -5.35, "optB88-vdW": -4.71, "RPBE": -2.68}, {"member": "C2H5*, 4 in the cell, or 3.9 a nm²", "note": "Its own record lists doubts. ", "rev-vdW-DF2": -3.94, "r²SCAN+rVV10": -4.4, "optB88-vdW": -4.03, "RPBE": -0.97}, {"member": "CH3*, 4 in the cell, or 3.9 a nm²", "note": "The Ru–Cl distance is already 2.84 Å in the minimum before this saddle, which is past what counts as a bond. Its own record lists doubts.", "rev-vdW-DF2": -4.29, "r²SCAN+rVV10": -4.74, "optB88-vdW": -4.38, "RPBE": -1.78}, {"member": "Cl*, 4 in the cell, or 3.9 a nm²", "note": "The Ru–Cl distance is already 2.84 Å in the minimum before this saddle, which is past what counts as a bond. Its own record lists doubts.", "rev-vdW-DF2": -3.83, "r²SCAN+rVV10": -4.26, "optB88-vdW": -3.82, "RPBE": -1.33}, {"member": "CO*, 8 in the cell, or 7.9 a nm²", "note": "Its own record lists doubts.", "rev-vdW-DF2": -2.42, "r²SCAN+rVV10": -2.9, "optB88-vdW": -2.16, "RPBE": 1.55}, {"member": "NH*, 8 in the cell, or 7.9 a nm²", "note": "Its own record lists doubts. ", "rev-vdW-DF2": -2.71, "r²SCAN+rVV10": -3.29, "optB88-vdW": -2.68, "RPBE": 0.05}, {"member": "O*, 8 in the cell, or 7.9 a nm²", "note": "Its own record lists doubts.", "rev-vdW-DF2": -2.12, "r²SCAN+rVV10": -2.57, "optB88-vdW": -2.09, "RPBE": 0.2}, {"member": "H*, 10 in the cell, or 9.8 a nm²", "note": "Its own record lists doubts.", "rev-vdW-DF2": -3.54, "r²SCAN+rVV10": -4.04, "optB88-vdW": -3.47, "RPBE": -1.42}, {"member": "Si*, 12 in the cell, or 11.8 a nm²", "note": "The Ru–Cl distance is already 3.01 Å in the minimum before this saddle, which is past what counts as a bond. Its own record lists doubts. ", "rev-vdW-DF2": -3.34, "r²SCAN+rVV10": -3.97, "optB88-vdW": -3.3, "RPBE": -1.9}, {"member": "Al*, 14 in the cell, or 13.8 a nm²", "note": "Its own record lists doubts.", "rev-vdW-DF2": -3.4, "r²SCAN+rVV10": -3.78, "optB88-vdW": -3.51, "RPBE": -1.8}, {"member": "Zn*, 16 in the cell, or 15.7 a nm²", "note": "Its own record lists doubts.", "rev-vdW-DF2": -2.09, "r²SCAN+rVV10": -2.64, "optB88-vdW": -2.17, "RPBE": -0.44}, {"member": "B*, 24 in the cell, or 23.6 a nm²", "note": "Its own record lists doubts. ", "rev-vdW-DF2": -2.34, "r²SCAN+rVV10": -2.41, "optB88-vdW": -2.32, "RPBE": -0.93}], "agreement": {"margin": 0.05, "all methods but RPBE": {"on_each_member's_sign": {"agree": 12, "disagree": 0}, "on_each_pair's_order": {"agree": 59, "disagree": 4, "too_close_to_tell": 3}}, "all methods": {"on_each_member's_sign": {"agree": 9, "disagree": 2, "too_close_to_tell": 1}, "on_each_pair's_order": {"agree": 45, "disagree": 18, "too_close_to_tell": 3}}, "r²SCAN+rVV10 against rev-vdW-DF2": {"on_each_member's_sign": {"agree": 12, "disagree": 0}, "on_each_pair's_order": {"agree": 62, "disagree": 3, "too_close_to_tell": 1}, "mean_difference": -0.46, "mean_absolute_difference_as_percent_of_the_mean_size": 14.2, "mean_absolute_difference_in_changes_between_members_as_percent_of_their_mean_size": 13.4}, "optB88-vdW against rev-vdW-DF2": {"on_each_member's_sign": {"agree": 12, "disagree": 0}, "on_each_pair's_order": {"agree": 62, "disagree": 1, "too_close_to_tell": 3}, "mean_difference": 0.0158, "mean_absolute_difference_as_percent_of_the_mean_size": 2.4, "mean_absolute_difference_in_changes_between_members_as_percent_of_their_mean_size": 10.8}, "RPBE against rev-vdW-DF2": {"on_each_member's_sign": {"agree": 9, "disagree": 2, "too_close_to_tell": 1}, "on_each_pair's_order": {"agree": 47, "disagree": 16, "too_close_to_tell": 3}, "mean_difference": 2.28, "mean_absolute_difference_as_percent_of_the_mean_size": 70.5, "mean_absolute_difference_in_changes_between_members_as_percent_of_their_mean_size": 79.3}}}]}